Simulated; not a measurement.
{"property": "XPS core-level shifts at a defect", "host": "4H-SiC", "formula": "SiC", "space_group": "P6_3mc", "defect": "Tc on a site of Si", "symbol": "Tc_Si(-1)", "charge": -1, "series": ["Core-level shifts of the host's atoms around a guest on a site of Si in 4H-SiC"], "method": "Every value is calculated by DFT, and not measured, in the plane-wave PAW program VASP 6.6.1. The cell has 160 sites, on a lattice from r²SCAN in our DFT code, with one mean-value k-point, a cutoff of 410 eV and the PAW files C, Si_GW and Tc_pv. The start is the lowest state of this charge in an earlier search of many sites, shapes and spins, in r²SCAN and HSE06. Its relaxation is in the meta-GGA r²SCAN, as a closed shell. That state's bonds, charges and core levels are used to choose at most three atoms, within 5.5 Å of the defect. On that structure, r²SCAN, the screened hybrid HSE06 and the GGA PBEsol give each one's binding energy as the difference of two total energies (ΔSCF), without and with a whole core hole. Its electron leaves the cell, the valence electrons relax, and the atoms and the other core electrons are held. The hole has no spin, and there is no spin–orbit coupling. Such an energy holds a constant of the PAW file, so only its shift is given, from a reference in the same supercell. Our own code aligns each cell with the perfect one by its far atoms' core levels, and takes out the potential of a charged defect's images, as Kumagai and Oba's point charges (Phys. Rev. B 89, 195205) in the crystal's calculated static permittivity. Bader charges are from critic2, with the smooth valence density summed in the whole density's basins, so they can differ from all-electron ones. The warm-ups start from neutral atoms' density, which in a charged cell draws a harmless warning from VASP's mixer (BRMIX).", "definitions": "A positive shift is to a higher binding energy. It's that between two peaks of one sample, with one Fermi level, in the limit of few defects. A defect that moves the Fermi level also moves all the peaks together, which isn't counted. A charged defect's own potential is counted, with no screening by free carriers or by a nearby defect of the other sign. The initial-state part is from the Kohn–Sham core level in the ground state, and the screening part is the rest, which is negative where the electrons screen the hole better than at the reference. The final state is the one that an SCF with a closed shell reached, and there are no satellites, widths or intensities. Few atoms lie beside a dilute defect, so a shift doesn't show that its peak could be seen. A small v is a vacancy.", "lab_check": "This method missed its lab check, whose mark was a mean miss of 25%. On 36 shifts of a host's atom with one or two known bonds changed, r²SCAN's mean miss was 0.63 eV, or 56% of the measured shifts' mean size (59% in HSE06 and 52% in PBEsol). Of the 34 that were measured at 0.3 eV or more, it gave 33 the right sign and 1 almost no shift, but it gave the smaller shift of Si–H in silicon the wrong sign. All are lines of O, C, Si, Ge or As, so no metal's line was checked, and none was measured at a lone defect in a bulk crystal. They are of the same bond at a surface, at an interface or in a film, where its strain, screening and charge differ. Our shift was too large in 13 of the 14 where our defect was charged (mostly O–H), and too small in 15 of the 22 where it was neutral. On 6 shifts between two forms of a guest, mostly in heavily doped or implanted samples, r²SCAN's mean miss was 2.55 eV (89%), with every sign right. Most of that miss is from two shifts in SiO₂ between forms of opposite charge, which it made about 2.5 times too large.", "known_error": "In our tests in r²SCAN, a cell about twice as large moved 35 shifts at 16 charged defects by a mean 0.02 eV (1.5% of their mean size) and at most 0.08, and 12 shifts at 6 neutral ones by a mean 0.04 eV (6%) and at most 0.15, at a deep defect in silicon. A cutoff of 600 eV with harder PAW files for the light elements moved 20 shifts by a mean 0.01 eV (0.7%). Like atoms' core levels in the perfect cells differ by up to 0.04 eV, and mostly by under 0.01, so a shift of under 0.1 eV means little. Searching 47 defects again, with three times the random moves, found a state that was over 0.1 eV lower at 5 of their 154 stable charges (3%), all in oxides.", "notes": ["Tc's own line isn't given, as this defect is the reference for Tc's other forms in this crystal.", "In our tests on a few gas molecules, the frozen core of this PAW file for Si made Si 2p shifts about 10% larger than all-electron ΔSCF's in PySCF with bonds to F or Cl, and about 20% with bonds to O."], "lines": [{"line": "C 1s", "atom": "C2", "which": "the C whose bonds the defect changes most, or one of several such, which is on or near a site of its own, 2.0 Å from the nearest part of the defect", "neighbours_in_r²SCAN": "3 Si at 1.86 Å and 1 Tc at 2.02 Å", "Bader_charge_in_r²SCAN_e": -2.36, "against": "the line of C on the same kind of site in the perfect crystal", "shift_eV": {"r²SCAN": -0.81, "HSE06": -0.88, "PBEsol": -0.69}, "shift_from_the_mean_line_of_all_its_sites_eV": {"r²SCAN": -0.79, "HSE06": -0.86, "PBEsol": -0.66}, "agreement_between_methods": "The three methods agree on the sign. They span 0.19 eV, or 24% of their mean size.", "parts_in_r²SCAN_eV": {"initial_state": -0.57, "screening": -0.24}, "alignment_and_images_included_in_r²SCAN_eV": -0.29, "reference_sites_in_r²SCAN": [{"share": 0.5, "neighbours": "4 Si at 1.88 to 1.90 Å", "Bader_charge_e": -2.73, "shift_from_the_mean_eV": -0.03}, {"is_this_atom's": true, "share": 0.5, "neighbours": "4 Si at 1.89 Å", "Bader_charge_e": -2.73, "shift_from_the_mean_eV": 0.03}]}, {"line": "C 1s", "atom": "C5", "which": "of the C at and around the defect, the one with the largest initial-state shift, which is on or near a site of its own, 2.0 Å from the nearest part of the defect", "neighbours_in_r²SCAN": "3 Si at 1.83 Å and 1 Tc at 2.03 Å", "Bader_charge_in_r²SCAN_e": -2.44, "against": "the line of C on the same kind of site in the perfect crystal", "shift_eV": {"r²SCAN": -0.97, "HSE06": -1.06, "PBEsol": -0.86}, "shift_from_the_mean_line_of_all_its_sites_eV": {"r²SCAN": -1.0, "HSE06": -1.08, "PBEsol": -0.89}, "agreement_between_methods": "The three methods agree on the sign. They span 0.20 eV, or 21% of their mean size.", "parts_in_r²SCAN_eV": {"initial_state": -0.76, "screening": -0.21}, "alignment_and_images_included_in_r²SCAN_eV": -0.29, "reference_sites_in_r²SCAN": [{"is_this_atom's": true, "share": 0.5, "neighbours": "4 Si at 1.88 to 1.90 Å", "Bader_charge_e": -2.73, "shift_from_the_mean_eV": -0.03}, {"share": 0.5, "neighbours": "4 Si at 1.89 Å", "Bader_charge_e": -2.73, "shift_from_the_mean_eV": 0.03}]}, {"line": "Si 2p", "atom": "Si8", "which": "of the Si at and around the defect, the one with the largest initial-state shift, which is on or near a site of its own, 3.1 Å from the nearest part of the defect", "neighbours_in_r²SCAN": "4 C at 1.83 to 1.90 Å", "Bader_charge_in_r²SCAN_e": 2.74, "against": "the line of Si on the same kind of site in the perfect crystal", "shift_eV": {"r²SCAN": -0.6, "HSE06": -0.59, "PBEsol": -0.58}, "shift_from_the_mean_line_of_all_its_sites_eV": {"r²SCAN": -0.62, "HSE06": -0.61, "PBEsol": -0.6}, "agreement_between_methods": "The three methods agree on the sign. They span 0.02 eV, or 3% of their mean size.", "parts_in_r²SCAN_eV": {"initial_state": -0.51, "screening": -0.09}, "alignment_and_images_included_in_r²SCAN_eV": -0.28, "reference_sites_in_r²SCAN": [{"is_this_atom's": true, "share": 0.5, "neighbours": "4 C at 1.88 to 1.89 Å", "Bader_charge_e": 2.74, "shift_from_the_mean_eV": -0.02}, {"share": 0.5, "neighbours": "4 C at 1.89 to 1.90 Å", "Bader_charge_e": 2.73, "shift_from_the_mean_eV": 0.02}]}], "structure_in_r²SCAN": {"shape": "One Tc lies on a 4-fold site of Si, with 4 C at 2.02 to 2.03 Å. The site of Si that holds Tc is of kind 2 of 2, which has 4 C at 1.89 to 1.90 Å in the perfect crystal.", "largest_force_eV_per_Å": 0.02, "triplet_above_the_closed_shell_at_this_structure_and_k_point_eV": 0.53, "nearest_and_most_shifted_atoms": {"columns": "atom, x, y and z (Å from the defect's middle), Bader charge (e), and initial-state shift (eV; C 1s and Si 2p) from its own site in the perfect crystal, or for one of the defect's own atoms from its reference", "rows": ["Tc1 0.000 0.000 0.000 +0.86 –", "C2 -1.640 0.936 -0.718 -2.36 -0.57", "C3 1.637 0.943 -0.718 -2.37 -0.60", "C4 -0.009 -1.891 -0.715 -2.36 -0.57", "C5 -0.008 -0.007 2.030 -2.44 -0.76", "Si6 1.528 0.881 2.495 +2.74 -0.49", "Si7 -1.541 0.880 2.496 +2.74 -0.50", "Si8 -0.007 -1.778 2.497 +2.74 -0.51", "Si9 1.550 2.673 -0.048 +2.72 -0.49", "Si10 -1.561 2.667 -0.047 +2.71 -0.51", "Si11 1.530 -2.686 -0.046 +2.71 -0.51", "Si12 3.093 0.005 -0.049 +2.71 -0.49", "Si13 -3.102 0.004 -0.050 +2.71 -0.48", "Si14 -1.546 -2.691 -0.047 +2.71 -0.50", "Si15 1.548 0.891 -2.573 +2.73 -0.47", "Si16 -1.559 0.890 -2.574 +2.73 -0.48"]}, "primitive_cell_Å": ["3.0779 0.0000 0.0000", "-1.5390 2.6655 0.0000", "0.0000 0.0000 10.0772"], "supercell_matrix": [[0, 4, 0], [2, -1, -1], [-5, -2, 0]], "nearest_image_Å": 12.3}, "run_times": ["r²SCAN relaxation in VASP, with core levels and a triplet's single point (160 atoms): 308 s on 16 vCPUs (Intel Xeon).", "r²SCAN relaxation of the perfect cell in VASP, with core levels and Bader charges (160 atoms): 369 s on 16 vCPUs (AMD EPYC).", "r²SCAN single point in VASP, and its Bader charges in critic2, 2 runs (160 atoms): 228 to 304 s each on 16 vCPUs (AMD EPYC).", "r²SCAN single points without a core hole and with each, in VASP, from a semilocal warm-up, 3 runs (160 atoms): 379 to 801 s each on 16 vCPUs (AMD EPYC).", "HSE06 single point without a core hole, in VASP, from a semilocal warm-up, 2 runs (160 atoms): 449 to 651 s each on 16 vCPUs (AMD EPYC, Intel Xeon).", "HSE06 single point with a core hole, in VASP, from a semilocal warm-up, 7 runs (160 atoms): 397 to 762 s each on 16 vCPUs (AMD EPYC).", "PBEsol single points without a core hole and with each, in VASP, from a semilocal warm-up, 3 runs (160 atoms): 191 to 290 s each on 16 vCPUs (AMD EPYC).", "PBEsol single point without a core hole, in VASP, from a semilocal warm-up (160 atoms): 72 s on 16 vCPUs (AMD EPYC)."]}